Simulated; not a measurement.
{"formula": "Ti3Pt4Cu", "space_group": "Pmma", "property": "magnetic ground state among collinear orders", "method": {"name": "r²SCAN", "program": "dft", "known_error": "On metals with no moment on V to Ni or in an f shell in our tests, it told rightly whether a magnet has a net moment or is an antiferromagnet in 4 of 7, gave moments to 7 of 18 that have no magnetic order, and made weak magnets' moments several times too large. Its competing phases and elements may have used any of our builds. Put on one zero, their energies agreed within 0.13 meV per atom in nine of ten, but about one magnetic run in fifty ended in another state."}, "notes": ["The moments are spins alone, and a site's is that within a sphere whose radius is about 0.4 of its atom's shortest bond.", "A label such as Ti1 counts that element's sites, in the structure's order.", "The values with spin–orbit coupling rest on a further run, with no atom moved and the spins started along c. All the others leave it out.", "r²SCAN can give a metal moments that are too large, or that the real one lacks, and can choose the wrong order."], "caution": "Some of these results are doubtful; see the notes after them.", "structure": {"cell": {"a": 9.047, "b": 5.557, "c": 4.733}, "sites": [["Ti", "2a", 0, 0, 0], ["Ti", "2e", 0.25, 0, 0.3812], ["Ti", "2f", 0.25, 0.5, 0.3528], ["Pt", "4h", 0, 0.2529, 0.5], ["Pt", "4k", 0.25, 0.2527, 0.8726], ["Cu", "2b", 0, 0.5, 0]], "relaxed_in": "r²SCAN", "starting_structure": "a calculated one from the Alexandria database"}, "values": {"magnetic_order": "antiferromagnetic", "kind_of_order_is_decided_in_this_method": true, "net_moment_μB_per_formula_unit": 0.0, "site_moments_μB": {"Ti1": [0.41, -0.41], "Ti2": [0.61, -0.61]}, "with_spin_orbit": {"sizes_of_spin_moments_μB": {"Ti": {"from": 0.0, "to": 0.6}}}, "without_it_on_the_same_k_points": {"sizes_of_spin_moments_μB": {"Ti": {"from": 0.0, "to": 0.61}}}, "list_of_orders": [{"order": "the ground state's order (spins opposed in all of the Ti1–Ti2 pairs at 3.70 Å, none of the Ti1–Ti1 pairs at 4.52 Å, all at 4.73 Å and all at 5.58 Å)", "energy_meV_per_magnetic_atom": -13.2}, {"order": "spins opposed in none of the Ti1–Ti2 pairs at 3.70 Å, none of the Ti1–Ti1 pairs at 4.52 Å, none at 4.73 Å and all at 5.58 Å", "energy_meV_per_magnetic_atom": -10.4}, {"order": "spins opposed in all of the Ti1–Ti2 pairs at 3.70 Å, none of the Ti1–Ti1 pairs at 4.52 Å, all of the Ti1–Ti3 pairs at 4.72 Å, all of the Ti1–Ti1 pairs at 4.73 Å and none at 5.58 Å (0.3 to 0.6 μB on Ti)", "energy_meV_per_magnetic_atom": -5.0}, {"order": "parallel spins", "energy_meV_per_magnetic_atom": 0}]}, "ground_state": {"method": "r²SCAN", "program": "dft", "energy_above_hull_meV_per_atom": 44}, "notes_on_the_results": {"notes": ["By their coarse meshes of k-points, the list's energies can be several meV off.", "Spins are parallel out to 2.89 Å, and opposed in all of the Ti1–Ti2 pairs at 3.70 Å and in none of the Ti1–Ti1 pairs at 4.52 Å.", "This is the lowest state found from 35 collinear starts. The list's distances and energies, per magnetic atom, are from rougher runs with fewer k-points, on the structure relaxed from parallel spins. With the two compared states relaxed and with the full k-points, this state lies 13.4 meV per magnetic atom below parallel spins. The list leaves out further states, from +21 up. The atoms that count as magnetic here are 2/3 of the Ti."]}}